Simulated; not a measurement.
{"conductor": "NiAl (CsCl type)", "boundary": "Σ3 (111)[1-10] symmetric tilt boundary", "disorientation_deg": 60.0, "guest": "F as an interstitial", "series": ["The resistance that guests add to the Σ3 (111)[1-10] symmetric tilt boundary of NiAl (CsCl type)", "The resistance that F adds to conductors' grain boundaries"], "method": "Landauer transmission at zero bias between two semi-infinite perfect crystals, from plane-wave PAW DFT in our DFT code, in r²SCAN, PBEsol and LAK (the meta-GGA of Lebeda, Aschebrock and Kümmel), all on one structure. The junction's potential comes from a slab of 237 atoms, with about 15 Å or more of each crystal, k-points that span 38 Å or more, a Gaussian smearing of 0.1 eV and no search for lower electronic states. Each crystal's potential comes from a bulk run of its own. The plane waves fade out smoothly around 570 eV in r²SCAN, 510 eV in PBEsol and 570 eV in LAK. The conductance per area, G, is averaged over the electrons' energies at 300 K, with the atoms at rest, and is summed over 329 inequivalent k-points in r²SCAN, which the program refined. With G₁ and G₂ the perfect crystals' ballistic conductances, the specific resistance is 1/G − (1/G₁ + 1/G₂)/2, a formula that takes the arriving electrons' directions to be randomised. 1 fΩ m² is 10⁻¹⁵ Ω m². Those sizes and methods are of the cell with 1.76 guests per nm². The clean boundary has the same cutoffs, in its own repeat.", "structure_found_by": "The clean boundary is flat, ordered and at 0 K. 665 trials on interatomic potentials, ranked by the learned potential PET-MAD, proposed its forms, at the crystal's own composition. r²SCAN relaxed the best in a periodic bicrystal, whose boundaries are about 14 Å apart, and this is the lowest that ended soundly, or the simplest that ties with it. It was then set between two perfect crystals at r²SCAN's lattice, which were held at the offset of that bicrystal's grains, and r²SCAN relaxed the 21 Å between them again, in a slab with about 7 Å or more of each. At 1.76 guests per nm², a learned potential proposed the guest's sites, r²SCAN relaxed 9 of them, and the lowest sound one was taken. Every cell was relaxed as a bicrystal with guests at one of its two boundaries, whose grains could part and slide, and then between perfect crystals as the clean one was. The guests are an ordered array, and not a random one. The dilute guest had no moment over 0.1 μB, so no cell has spin.", "tests": "On 15 ordered grain boundaries in 11 conductors, 25 Å of each crystal in the slab changed the resistance by at most 0.5%. Relaxing a region about 10 Å thicker around each of those boundaries changed its resistance by at most 2%. As a second code, SIESTA with TBtrans repeated 200 of our smaller ordered boundaries in PBEsol, on the same structures and by the same formula. Of those, 95 had a guest, and 183 were drawn at random. It gave no result on 2 more. Our DFT code's whole resistance differed from SIESTA's by a median 1.3%, and by at most 20%. In seven null tests, in which the guest was the host's own atom in a shaken supercell, the resistance came within 1.5% of the clean boundary's, and our margin for a real change is twice that. Without the refined run, what the guests add in the main method moved by a median 0.2% of the clean boundary's resistance, and by at most 3%, in 51 cells of 19 cases. A null test at copper's coherent twin was then 3.6% off, so without that run the margin is 7% at a boundary that reflects under a tenth.", "lab_check": "We found no usable measurement of what a known amount of an impurity adds to a boundary's resistance. On elemental metals' clean boundaries this method missed its lab check, as in earlier studies, since real polycrystals resisted up to several times as much.", "the_dilute_site": {"about": "In r²SCAN, PBEsol and RPBE, on r²SCAN's structures, scaled to each method's lattice, at a fixed length and at 0 K. A negative energy favours the boundary over the guest's lowest such site in the bulk. In 20 tests, twice the area moved such an energy by about 0.04 eV on average (3 to 6% of the mean size), and by 0.2 eV at most. The lab check above isn't of these energies.", "sort": "an added atom", "distance_from_the_boundary's_plane_A": 0.51, "segregation_energy_eV": {"r²SCAN": -1.61, "PBEsol": -1.5, "RPBE": -1.5}}, "by_coverage": [{"guests_per_nm2": 1.76, "guests'_spacing_along_their_rows_and_between_those_A": [8.1, 7.0], "doubts": ["Some of these results are doubtful; see the notes after them."], "results": {"r²SCAN": {"specific_resistance_fOhm_m2": 1.06, "conductance_per_fOhm_m2": 0.5028, "perfect_crystal's_ballistic_conductance_per_fOhm_m2": 1.08, "percent_of_channels_reflected": 53.4, "program's_estimate_of_the_k_sum's_error_in_the_conductance_percent": 0.6}, "PBEsol": {"specific_resistance_fOhm_m2": 1.01, "conductance_per_fOhm_m2": 0.5159, "perfect_crystal's_ballistic_conductance_per_fOhm_m2": 1.08, "percent_of_channels_reflected": 52.3, "program's_estimate_of_the_k_sum's_error_in_the_conductance_percent": 0.7}, "LAK": {"specific_resistance_fOhm_m2": 1.11, "conductance_per_fOhm_m2": 0.49, "perfect_crystal's_ballistic_conductance_per_fOhm_m2": 1.08, "percent_of_channels_reflected": 54.5, "program's_estimate_of_the_k_sum's_error_in_the_conductance_percent": 0.7}}, "clean_boundary's_specific_resistance_fOhm_m2": {"r²SCAN": 0.7, "PBEsol": 0.679, "LAK": 0.718}, "added_resistance_fOhm_m2": {"r²SCAN": 0.363, "PBEsol": 0.335, "LAK": 0.394}, "added_as_percent_of_the_clean": {"r²SCAN": 52, "PBEsol": 49, "LAK": 55}, "agreement": "All 3 methods with a value have it raise the resistance, by 49% to 55%.", "in_r²SCAN": {"guest's_neighbours_within_1.25_times_its_shortest_bonds_A": {"Al": [1.88, 1.93], "Ni": [2.21]}, "widening_over_the_clean_boundary_A": 0.25, "grains'_slide_from_the_start_A": 0.14, "largest_change_in_a_distance_under_3.5_A_from_the_start_A": 0.07, "guest's_Bader_charge_e": -1.01}, "notes_on_the_results": {"doubts": ["In r²SCAN and PBEsol and LAK this cell or the clean one lacks the second, refined self-consistent run, so their difference is less sure."]}}], "the_boundary": {"about": "In r²SCAN, for the clean boundary in the periodic bicrystal. A bond joins unlike atoms within 3.1 Å. An atom is disturbed if its neighbours lie, as a root mean square, over a tenth of the shortest bond from their places in either grain.", "lattice_constants_A": [2.864, 2.864, 2.864], "energy_J_m2": 0.834, "excess_volume_A3_per_A2": 0.34, "repeat's_area_A2": 14.2, "the_boundary's_plane_is": "a mirror", "disturbed_atoms_per_nm2": 35.2, "net_bonds_missing_per_nm2": 14.1, "shortest_distances_A": {"bicrystal": {"Al–Al": 2.83, "Al–Ni": 2.34, "Ni–Ni": 2.36}, "bulk": {"Al–Al": 2.86, "Al–Ni": 2.48, "Ni–Ni": 2.86}}}, "structure_at_1.76_guests_per_nm2": {"guest's_place_among_the_atoms_between_counted_from_0": 43, "repeat_in_the_plane_A": [[8.0999, 0.0, 0.0], [4.05, 7.0148, 0.0]], "lower_crystal": {"fills_the_heights_below_A": 3.886, "vectors_A": [[-2.025, 3.5074, 0.0], [-4.05, 0.0, 0.0], [-2.025, 1.1691, 1.6534]], "atoms_A": [["Ni", 5.077, 5.264, 4.299], ["Al", 5.077, 5.264, 6.78]]}, "atoms_between_A": [["Ni", 5.079, 5.262, 4.323], ["Ni", 9.127, 5.263, 4.318], ["Ni", 7.103, 1.758, 4.318], ["Ni", 3.048, 1.755, 4.306], ["Al", 7.1, 4.095, 5.125], ["Al", 3.055, 4.095, 5.122], ["Al", 1.026, 0.585, 5.117], ["Al", 5.077, 0.59, 5.121], ["Ni", 11.159, 6.433, 5.96], ["Ni", 7.097, 6.426, 5.951], ["Ni", 5.084, 2.932, 5.96], ["Ni", 9.123, 2.926, 5.942], ["Al", 5.075, 5.259, 6.82], ["Al", 9.126, 5.267, 6.78], ["Al", 7.097, 1.759, 6.797], ["Al", 3.053, 1.757, 6.763], ["Ni", 1.023, 0.587, 7.573], ["Ni", 5.07, 0.589, 7.588], ["Ni", 3.037, 4.092, 7.591], ["Ni", 7.112, 4.1, 7.602], ["Al", 11.156, 6.43, 8.429], ["Al", 9.118, 2.92, 8.434], ["Al", 7.089, 6.424, 8.439], ["Al", 5.077, 2.937, 8.465], ["Ni", 3.022, 1.74, 9.185], ["Ni", 9.12, 5.258, 9.248], ["Ni", 7.113, 1.748, 9.282], ["Ni", 5.07, 5.287, 9.368], ["Al", 5.075, 0.604, 10.04], ["Al", 3.057, 4.084, 10.052], ["Al", 7.102, 4.083, 10.059], ["Al", 1.018, 0.582, 10.088], ["Ni", 11.096, 6.423, 10.886], ["Ni", 7.163, 6.367, 10.943], ["Ni", 9.112, 2.939, 10.958], ["Ni", 5.106, 2.961, 11.028], ["Al", 3.006, 1.688, 11.547], ["Al", 7.135, 1.784, 11.755], ["Al", 9.192, 5.25, 11.753], ["Al", 5.117, 5.328, 11.857], ["Ni", 5.163, 0.616, 12.435], ["Ni", 3.108, 4.021, 12.434], ["Ni", 7.179, 4.137, 12.459], ["F", 4.649, 6.651, 13.181], ["Al", 10.974, 6.253, 13.663], ["Al", 9.26, 3.077, 13.694], ["Al", 5.35, 3.037, 13.706], ["Ni", 3.334, 1.823, 13.723], ["Al", 7.484, 6.359, 13.738], ["Ni", 7.294, 4.142, 14.912], ["Ni", 3.255, 4.08, 14.92], ["Ni", 5.27, 0.646, 14.922], ["Ni", 1.388, 0.708, 14.939], ["Al", 7.33, 1.773, 15.517], ["Al", 5.276, 5.286, 15.618], ["Al", 9.327, 5.276, 15.631], ["Al", 3.275, 1.789, 15.934], ["Ni", 11.366, 6.466, 16.273], ["Ni", 5.336, 2.957, 16.368], ["Ni", 9.288, 2.963, 16.383], ["Ni", 7.305, 6.417, 16.391], ["Al", 1.226, 0.597, 17.314], ["Al", 7.31, 4.113, 17.314], ["Al", 5.305, 0.595, 17.317], ["Al", 3.262, 4.133, 17.318], ["Ni", 7.319, 1.779, 18.057], ["Ni", 5.294, 5.276, 18.111], ["Ni", 9.329, 5.279, 18.121], ["Ni", 3.266, 1.765, 18.257], ["Al", 11.366, 6.454, 18.901], ["Al", 5.302, 2.944, 18.924], ["Al", 9.33, 2.94, 18.924], ["Al", 7.312, 6.441, 18.934], ["Ni", 3.265, 4.109, 19.78], ["Ni", 5.289, 0.603, 19.785], ["Ni", 1.239, 0.6, 19.794], ["Ni", 7.319, 4.112, 19.794], ["Al", 7.316, 1.77, 20.565], ["Al", 3.266, 1.773, 20.638], ["Al", 5.288, 5.279, 20.581], ["Al", 9.345, 5.281, 20.585], ["Ni", 7.316, 6.437, 21.429], ["Ni", 11.365, 6.453, 21.4], ["Ni", 9.329, 2.946, 21.421], ["Ni", 5.305, 2.945, 21.421], ["Al", 1.24, 0.602, 22.258], ["Al", 5.295, 0.603, 22.255], ["Al", 7.319, 4.11, 22.258], ["Al", 3.269, 4.113, 22.253], ["Ni", 9.344, 5.28, 23.058], ["Ni", 5.297, 5.28, 23.058], ["Ni", 3.27, 1.772, 23.074], ["Ni", 7.319, 1.775, 23.054]], "upper_crystal": {"fills_the_heights_above_A": 23.489, "vectors_A": [[2.025, -3.5074, 0.0], [4.05, 0.0, 0.0], [2.025, -1.1691, 1.6534]], "atoms_A": [["Ni", 7.321, 1.773, 18.116], ["Al", 7.321, 1.773, 20.596]]}}, "run_times": ["r²SCAN relaxation between two leads, in our DFT code (41 atoms): 14 s on 16 vCPUs (AMD EPYC).", "r²SCAN relaxation of a bicrystal and its third vector, in our DFT code, 2 runs (128 to 129 atoms): 13 to 197 s each on 32 vCPUs (AMD EPYC, AMD EPYC 9755).", "r²SCAN relaxation between two leads, in our DFT code (157 atoms): 363 s on 32 vCPUs (AMD EPYC 9755).", "r²SCAN transmission in our DFT code (237 atoms): 184 s on one H100.", "PBEsol transmission in our DFT code (237 atoms): 178 s on one H100.", "LAK transmission in our DFT code (237 atoms): 165 s on one H100.", "r²SCAN transmission in our DFT code (61 atoms): 132 s on 16 vCPUs (AMD EPYC).", "PBEsol transmission in our DFT code (61 atoms): 364 s on 16 vCPUs (Intel Xeon).", "LAK transmission in our DFT code (61 atoms): 148 s on 16 vCPUs (AMD EPYC)."]}